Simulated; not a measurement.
{"material": "amorphous SiO₂/largely crystalline HfO₂ with an oxide layer of 75% B and 25% Zr", "family": "dipole layers between amorphous silica and largely crystalline hafnia", "design": {"dopant": "B", "codopant": "Zr", "share": 25}, "added_cations_1e14_per_cm2": {"B": 5.44, "Zr": 1.81}, "method": "Learned potentials made this structure. NEP89 quenched the two films, and PET-MAD relaxed them, and then, with every mass set to 25 u, melted the middle of the stack at 5000 K, held it at 3200 K for 4.5 ps, cooled it to 1400 K in 9 ps and then to 100 K, and relaxed it. r²SCAN at 500 eV (PAW, Γ point, dipole correction) then relaxed it for up to 12 steps, towards 0.12 eV/Å. Atoms tagged 0 stayed where the potentials put them, and those tagged 2 moved as one body. The undoped stacks' and crystalline oxides' values were calculated beforehand in the DFT code, with the same PAW files. A threshold shift is the vacuum step of a blank, which is the same stack with a layer of HfO₂, less this stack's.", "check_against_measurements": "This method missed its check: for six elements, differences between mean shifts were 0.32 V off, where 0.25 was allowed and predicting no change gives 0.44. That supports a large change's direction, and not its size. The other quantities are unchecked. No measured shift was compared for B. No measured shift was compared for Zr.", "limits": "There is no silicon channel, gate metal or fixed charge, and the layer was put at the interface by hand. The potentials have no explicit long-range electrostatics. PET-MAD's energies favour large dipoles more than r²SCAN's do, so it probably exaggerates differences between layers. The slab's free faces can set its gap. The melt's height is fixed by an assumed volume for each oxide, which the added thickness mostly repeats.", "note": "This is one small glass. Its step scatters from glass to glass by 0.6 to 1.2 V, depending on the layer, so only the mean of many is a prediction. A state's shares are as the DFT code divides it among the atoms, and another division would give other shares.", "zero_of_the_shifts": "The blank only adds HfO₂ to HfO₂, which should shift nothing, yet its vacuum step lies 0.26 ± 0.05 V from that of the stack with no layer, for an unknown cause. So the zero of these shifts is unsure by about that much, and those from the blank were mostly more negative than the measured ones. This layer's mean shift is negative from the blank and positive from the stack with no layer, so the calculation doesn't show which way it moves a threshold.", "threshold_shift_of_all_cells_V": {"mean": -0.006, "standard_error": 0.083, "cells": 126, "mean_from_the_stack_with_no_layer": 0.252}, "r2SCAN": {"vacuum_step_hafnia_less_silica_eV": -0.843, "slab_gap_eV": 4.403, "highest_filled_state_shares": {"O": 0.93, "Si": 0.01, "Hf": 0.04, "B": 0.02, "Zr": 0.01}, "lowest_empty_state_shares": {"O": 0.37, "Si": 0.0, "Hf": 0.41, "B": 0.0, "Zr": 0.21}, "threshold_shift_V": 0.295, "largest_force_left_eV_per_angstrom": 0.066, "dopants": {"B": {"effective_coordination_number": 2.98, "oxygen_bond_angstrom": 1.374, "share_of_its_oxygens_on_Si": 0.39, "share_of_its_oxygens_on_Hf": 0.5}, "Zr": {"effective_coordination_number": 4.7, "oxygen_bond_angstrom": 2.056, "share_of_its_oxygens_on_Si": 0.3, "share_of_its_oxygens_on_Hf": 0.5}}, "Si_O_Si_bridges": 40, "oxygens_on_one_Si": 16, "O_O_bonds": 0}, "structure_from_the_learned_potentials": {"cell_angstrom": [10.5, 10.5, 29.0], "elements": "O O Si Si O O O O O Si O O O Si Si Si O O Si O Si O O Si O Si O Si O O O O O O O Si Si O Si O Si Si Si O O O Si Si O Si O O O O Si O O Si O O O O O O Si O O O O O Si O Hf O O O O Hf Hf Hf O O O O O Hf O Hf O Hf O O O O Hf Hf O O Hf O O O Hf Hf Hf O O O O Hf O O Hf O O Hf Hf O O O O O O O O Hf O Hf O O O O Hf O O O Hf Hf O Hf O O Hf O O O O O B B B O B O O Zr O B O O B O Zr O O", "tags": "010111000101001111101011001110110110000000100001010000011011101101010011221212221111212121112222121211121222112221121122122111121112122122211212111111111111111111111", "positions_angstrom": [[4.548, 9.423, 6.363], [9.719, 3.396, 9.554], [1.286, 8.733, 8.972], [0.286, 2.144, 9.938], [1.369, 9.043, 17.808], [1.282, 9.506, 10.37], [8.358, 1.677, 8.533], [8.595, 7.397, 7.826], [8.01, 4.345, 7.638], [4.47, 5.443, 10.072], [7.079, 8.586, 5.873], [10.024, 0.88, 10.588], [4.397, 6.359, 8.75], [4.321, 5.8, 7.253], [8.797, 9.606, 15.909], [4.099, 9.296, 16.128], [8.805, 6.062, 10.204], [6.708, 3.134, 11.726], [5.745, 6.235, 12.679], [0.946, 1.65, 8.515], [9.35, 7.322, 9.346], [2.76, 8.645, 8.284], [5.907, 1.422, 9.749], [2.639, 3.57, 11.419], [8.089, 6.135, 5.647], [7.242, 4.876, 6.294], [9.926, 1.537, 13.289], [4.685, 2.497, 9.66], [4.011, 9.518, 17.736], [6.336, 0.711, 5.391], [7.215, 5.617, 12.697], [5.927, 7.616, 13.502], [6.229, 2.314, 7.43], [7.938, 8.447, 15.155], [0.399, 4.748, 15.28], [0.662, 1.818, 6.904], [0.393, 9.435, 6.297], [3.767, 2.085, 8.365], [6.037, 2.273, 5.833], [2.039, 2.406, 6.328], [8.977, 3.139, 8.102], [6.831, 1.205, 8.431], [10.268, 9.8, 10.94], [0.237, 0.528, 5.998], [6.647, 10.227, 7.81], [4.456, 2.57, 5.692], [3.451, 2.866, 6.947], [0.25, 0.211, 13.705], [1.895, 8.942, 5.855], [6.514, 7.679, 15.025], [9.952, 2.892, 6.819], [6.951, 3.549, 5.321], [3.434, 4.455, 7.23], [9.718, 8.455, 5.704], [8.378, 7.651, 6.239], [3.66, 2.438, 10.898], [1.21, 2.937, 11.007], [3.227, 8.516, 6.71], [10.36, 9.635, 12.54], [2.653, 8.614, 15.811], [5.328, 8.34, 15.859], [3.613, 6.975, 6.383], [2.683, 3.887, 13.057], [5.21, 4.057, 9.596], [6.135, 9.835, 6.313], [5.27, 6.365, 11.13], [0.512, 7.299, 9.148], [7.719, 0.352, 16.159], [0.296, 9.447, 7.91], [5.799, 5.492, 6.687], [1.569, 5.628, 15.891], [9.213, 8.764, 10.227], [1.506, 0.164, 22.149], [5.341, 8.919, 21.67], [9.263, 0.07, 19.711], [0.138, 0.168, 23.622], [9.903, 4.541, 17.818], [9.343, 1.914, 23.249], [1.505, 7.164, 22.148], [9.343, 8.913, 23.252], [2.083, 4.84, 17.248], [4.603, 5.27, 13.336], [6.498, 0.326, 20.03], [10.117, 10.063, 15.083], [5.386, 7.167, 23.628], [7.75, 0.174, 18.351], [8.198, 0.164, 23.678], [3.712, 3.569, 17.109], [2.618, 1.914, 21.866], [10.413, 8.807, 19.391], [4.131, 3.864, 19.187], [3.945, 0.195, 19.921], [0.138, 7.167, 23.623], [8.198, 3.665, 23.676], [4.09, 8.913, 23.253], [6.754, 7.165, 22.154], [6.719, 7.295, 20.078], [0.09, 5.42, 21.665], [5.161, 8.967, 19.482], [7.866, 1.915, 21.866], [7.33, 5.689, 18.633], [9.244, 3.667, 20.062], [6.967, 2.236, 15.739], [1.505, 3.665, 22.148], [5.266, 5.508, 19.438], [8.197, 7.164, 23.679], [5.386, 0.166, 23.627], [7.867, 5.416, 21.865], [1.041, 7.075, 16.449], [5.138, 1.949, 19.563], [7.868, 8.914, 21.866], [5.386, 3.666, 23.628], [4.09, 5.414, 23.254], [1.282, 3.647, 20.016], [7.254, 4.113, 16.53], [4.091, 1.913, 23.255], [3.458, 1.697, 14.388], [9.204, 2.695, 15.2], [0.091, 8.919, 21.666], [5.34, 5.419, 21.671], [1.051, 7.123, 19.939], [0.138, 3.666, 23.621], [2.945, 3.665, 23.676], [6.619, 9.082, 18.187], [1.13, 1.764, 17.972], [7.963, 3.668, 18.534], [6.512, 3.615, 20.018], [6.755, 0.164, 22.155], [4.981, 2.799, 15.659], [9.095, 2.054, 17.928], [9.225, 9.313, 17.465], [2.946, 0.164, 23.677], [0.202, 5.237, 19.566], [0.09, 1.919, 21.663], [2.619, 8.915, 21.862], [1.223, 0.083, 19.993], [9.342, 5.414, 23.25], [6.754, 3.665, 22.154], [5.339, 1.92, 21.67], [2.537, 0.292, 18.462], [1.804, 0.64, 13.813], [2.945, 7.164, 23.675], [10.393, 1.898, 19.592], [2.618, 5.415, 21.864], [3.023, 4.981, 10.691], [9.292, 3.743, 12.943], [7.058, 2.134, 13.818], [4.266, 7.162, 19.353], [6.173, 2.443, 12.802], [9.417, 2.683, 13.8], [1.682, 8.254, 16.7], [9.068, 7.162, 19.391], [7.77, 6.79, 19.329], [2.312, 2.707, 15.765], [4.881, 2.056, 13.028], [0.249, 3.167, 16.513], [6.7, 6.176, 15.599], [6.365, 5.189, 16.446], [2.816, 5.618, 14.802], [6.57, 1.975, 18.004], [3.343, 4.958, 13.727], [3.831, 1.757, 17.956], [8.217, 4.48, 11.504], [5.202, 5.135, 17.211], [4.228, 0.167, 15.328]]}, "structure_after_r2SCAN": {"cell_angstrom": [10.5, 10.5, 29.0], "elements": "O O Si Si O O O O O Si O O O Si Si Si O O Si O Si O O Si O Si O Si O O O O O O O Si Si O Si O Si Si Si O O O Si Si O Si O O O O Si O O Si O O O O O O Si O O O O O Si O Hf O O O O Hf Hf Hf O O O O O Hf O Hf O Hf O O O O Hf Hf O O Hf O O O Hf Hf Hf O O O O Hf O O Hf O O Hf Hf O O O O O O O O Hf O Hf O O O O Hf O O O Hf Hf O Hf O O Hf O O O O O B B B O B O O Zr O B O O B O Zr O O", "tags": "010111000101001111101011001110110110000000100001010000011011101101010011221212221111212121112222121211121222112221121122122111121112122122211212111111111111111111111", "positions_angstrom": [[4.548, 9.423, 6.363], [9.738, 3.409, 9.542], [1.286, 8.733, 8.972], [0.323, 2.174, 9.939], [1.654, 9.147, 17.705], [1.317, 9.538, 10.344], [8.358, 1.677, 8.533], [8.595, 7.397, 7.826], [8.01, 4.345, 7.638], [4.56, 5.444, 10.065], [7.079, 8.586, 5.873], [10.062, 0.923, 10.609], [4.397, 6.359, 8.75], [4.321, 5.8, 7.253], [9.066, 9.657, 15.833], [4.389, 9.35, 16.046], [8.831, 6.097, 10.182], [6.979, 3.09, 11.613], [5.935, 6.219, 12.624], [0.946, 1.65, 8.515], [9.359, 7.361, 9.341], [2.76, 8.645, 8.284], [5.903, 1.401, 9.743], [2.702, 3.606, 11.408], [8.089, 6.135, 5.647], [7.242, 4.876, 6.294], [10.315, 1.635, 13.27], [4.696, 2.486, 9.657], [4.298, 9.575, 17.65], [6.336, 0.711, 5.391], [7.375, 5.546, 12.686], [6.156, 7.617, 13.415], [6.229, 2.314, 7.43], [8.197, 8.535, 15.027], [0.655, 4.824, 15.211], [0.662, 1.818, 6.904], [0.393, 9.435, 6.297], [3.767, 2.085, 8.365], [6.037, 2.273, 5.833], [2.039, 2.406, 6.328], [8.977, 3.139, 8.102], [6.831, 1.205, 8.431], [10.323, 9.842, 10.948], [0.237, 0.528, 5.998], [6.647, 10.227, 7.81], [4.456, 2.57, 5.692], [3.451, 2.866, 6.947], [0.541, 0.25, 13.672], [1.895, 8.942, 5.855], [6.787, 7.731, 14.922], [9.952, 2.892, 6.819], [6.951, 3.549, 5.321], [3.434, 4.455, 7.23], [9.718, 8.455, 5.704], [8.378, 7.651, 6.239], [3.689, 2.434, 10.909], [1.264, 3.014, 10.956], [3.227, 8.516, 6.71], [10.513, 9.692, 12.538], [2.931, 8.706, 15.714], [5.604, 8.374, 15.774], [3.613, 6.975, 6.383], [2.835, 3.91, 13.034], [5.241, 4.035, 9.582], [6.135, 9.835, 6.313], [5.437, 6.347, 11.078], [0.512, 7.299, 9.148], [8.013, 0.417, 16.079], [0.296, 9.447, 7.91], [5.799, 5.492, 6.687], [1.821, 5.719, 15.816], [9.258, 8.802, 10.243], [1.811, 0.262, 22.056], [5.646, 9.016, 21.577], [9.571, 0.154, 19.616], [0.442, 0.266, 23.529], [10.208, 4.613, 17.734], [9.648, 2.012, 23.156], [1.81, 7.262, 22.055], [9.648, 9.01, 23.159], [2.367, 4.925, 17.154], [4.798, 5.243, 13.264], [6.806, 0.422, 19.938], [10.413, 10.122, 15.053], [5.691, 7.265, 23.535], [8.05, 0.252, 18.273], [8.502, 0.262, 23.585], [4.002, 3.652, 17.013], [2.923, 2.012, 21.773], [10.717, 8.889, 19.295], [4.44, 3.954, 19.081], [4.247, 0.29, 19.829], [0.443, 7.265, 23.53], [8.502, 3.763, 23.583], [4.395, 9.011, 23.16], [7.059, 7.262, 22.061], [7.03, 7.373, 19.982], [0.395, 5.518, 21.572], [5.455, 9.055, 19.395], [8.171, 2.013, 21.773], [7.64, 5.779, 18.516], [9.542, 3.761, 19.971], [7.247, 2.298, 15.653], [1.81, 3.762, 22.056], [5.574, 5.601, 19.336], [8.502, 7.261, 23.586], [5.691, 0.264, 23.534], [8.171, 5.513, 21.772], [1.312, 7.17, 16.37], [5.444, 2.039, 19.466], [8.173, 9.012, 21.773], [5.691, 3.764, 23.535], [4.395, 5.512, 23.161], [1.587, 3.745, 19.924], [7.532, 4.174, 16.43], [4.396, 2.011, 23.162], [3.743, 1.734, 14.314], [9.468, 2.755, 15.147], [0.396, 9.017, 21.573], [5.645, 5.517, 21.578], [1.356, 7.225, 19.843], [0.442, 3.764, 23.528], [3.25, 3.763, 23.583], [6.907, 9.169, 18.1], [1.448, 1.871, 17.894], [8.268, 3.756, 18.447], [6.812, 3.708, 19.922], [7.06, 0.261, 22.062], [5.256, 2.871, 15.552], [9.402, 2.138, 17.851], [9.491, 9.349, 17.382], [3.25, 0.262, 23.584], [0.514, 5.329, 19.475], [0.395, 2.017, 21.571], [2.924, 9.013, 21.769], [1.533, 0.187, 19.9], [9.647, 5.512, 23.158], [7.059, 3.763, 22.061], [5.644, 2.018, 21.577], [2.847, 0.384, 18.372], [2.114, 0.611, 13.753], [3.25, 7.262, 23.583], [10.704, 1.986, 19.503], [2.923, 5.513, 21.771], [3.111, 5.016, 10.702], [9.55, 3.794, 12.9], [7.323, 2.121, 13.732], [4.566, 7.245, 19.276], [6.444, 2.43, 12.711], [9.72, 2.748, 13.76], [1.96, 8.351, 16.605], [9.373, 7.245, 19.3], [8.077, 6.876, 19.221], [2.602, 2.771, 15.671], [5.142, 2.084, 12.926], [0.531, 3.237, 16.436], [7.024, 6.247, 15.509], [6.663, 5.262, 16.349], [3.044, 5.709, 14.709], [6.874, 2.048, 17.907], [3.531, 4.987, 13.663], [4.144, 1.84, 17.857], [8.425, 4.477, 11.473], [5.496, 5.224, 17.103], [4.556, 0.226, 15.256]]}, "run_times": ["melt and quench of 2 cells with the learned potential PET-MAD, 64 runs (165 atoms): 2,003 to 8,393 s each on 4 vCPUs (AMD EPYC, Intel Xeon).", "r²SCAN relaxation, 128 runs (165 atoms): 113 to 844 s each on 16 vCPUs (AMD EPYC, Intel Xeon).", "HSE06 single point, 4 runs (165 atoms): 447 to 680 s each on 16 vCPUs (AMD EPYC, Intel Xeon)."]}